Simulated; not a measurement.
{"fragment": "CH2OH", "formula": "CH3O", "face": "θ-CuAl₂(101)", "about": "Part of a network of reactions for the thermal atomic layer deposition of CuAl2 on itself. The slab was cut from the crystal at rev-vdW-DF2's lattice (a = 6.044, c = 4.870 Å), and is 6.3 Å thick, with its lowest 42% of atoms held and Al and Cu outermost. In rev-vdW-DF2 its surface energy is 20% above that of the lowest face that was tried, (001), at chemical potentials midway between those of the film's equilibria with its two neighbouring solids. In rev-vdW-DF2's tests of this slab with Cl, CO and an adatom, a finer k-mesh than the energies' moved an energy of adsorption by up to 0.03 eV (2.5%), a wider cell (where the site was the same) by 0.01 eV (1.1%), and more held layers by 0.11 eV (10.4%), where the percentages are of those energies' mean size. By rev-vdW-DF2's static energies this ending would take up more Al even at the film's Al-poor limit, so a lone fragment here binds to a face that would probably be partly covered. The film is taken to be this form of the crystal, though it may grow in another, or be amorphous.", "method": "Plane-wave PAW DFT. rev-vdW-DF2 made the structures and vibrations, from starts that learned potentials proposed, and r²SCAN+rVV10, optB88-vdW and RPBE are single points on those structures. optB88-vdW is close kin to rev-vdW-DF2, so their agreement shows little, and RPBE has no dispersion, so it binds large fragments too weakly. A star marks what is adsorbed. Each fragment is alone in its cell on a clean face, where a film that grows is crowded and rough. Energies are electronic, with no zero-point energy unless they say so. The slab is Al48Cu24, with its lowest 30 atoms held, in a cell of 1.41 nm² by 22.5 Å, with a dipole correction. Its k-mesh is 2×2 shifted for structures and 3×3 shifted for energies, which are extrapolated from a Gaussian smearing of 0.2 eV. Each energy had a search for lower electronic states. rev-vdW-DF2's also tested for a magnet, and the other methods have spin only where it found one. Free molecules and solids were relaxed in rev-vdW-DF2 too, in cells and meshes of their own, and each method has one cutoff for them and the slab. Atoms count as bonded within 1.22 times the sum of their covalent radii plus 0.1 Å, and hollows of different stacking aren't told apart. Wavenumbers are with the slab held still, so by the reduced mass the stretch of a bond to one of its atoms is too low, by up to about half where that atom is much the lighter.", "search": "The learned potential PET-MAD relaxed 40 starts, which were made by docking it at random sites. It then tried 16 changes to the lowest. Another learned potential relaxed 96 more starts. DFT relaxed 5 of the proposed structures.", "known_errors": ["Against 9 binding energies of H, O and small molecules on Ru, Rh and Ir, derived from measurements, the mean absolute error was 0.33 eV (29% of the mean size) in rev-vdW-DF2, 0.49 (43%) in r²SCAN+rVV10, 0.33 (29%) in optB88-vdW and 0.29 (25%) in RPBE. In rev-vdW-DF2, all of them were too strong. RPBE's error is mostly that of NH₃ and two alkanes, which it binds too weakly or not at all. In rev-vdW-DF2, 7 differences between them of over 0.2 eV (0.61 on average) were 25% off, and 100% had the right sign. So rev-vdW-DF2 missed our pass mark (0.2 eV and 25%, with differences under 50% off and 85% right in sign). Trends between faces are barely tested. No measured case had a halogen, a precursor or a large ligand, or was on Mo or a compound.", "A random 75 early fragments were searched again, about three times as hard and from another seed. In rev-vdW-DF2 that found a state over 0.1 eV lower (3% of a mean formation energy) in 6 of them, by at most 0.8 eV. The larger ones among them had had about 50 to 65 starts on PET-MAD, where later ones have 112."], "formation_energy_eV": {"reaction": "CH4(g) + H2O(g) → CH2OH* + 1.5 H2(g)", "rev-vdW-DF2": 1.01, "r²SCAN+rVV10": 1.01, "optB88-vdW": 0.93, "RPBE": 1.72, "range": "0.79 eV, 68% of their mean size (0.08 eV without RPBE)", "signs": "agree"}, "in_rev-vdW-DF2": {"bonded": "C to 1 Al; O to 1 Al", "bonds_to_the_slab_Å": {"C1–Al(s)": [2.04], "O4–Al(s)": [2.01]}, "own_bonds_Å": {"C1–H2": 1.1, "C1–H3": 1.1, "C1–O4": 1.5, "O4–H5": 0.99}, "bader_charge_e": -0.83, "bader_charges_e": {"C1": -0.24, "H2": 0.03, "H3": 0.03, "O4": -1.2, "H5": 0.56}, "work_function_eV": {"clean": 4.6, "with_it": 4.29}, "largest_move_of_a_slab_atom_Å": 0.29, "poses_and_their_eV_above_it_on_the_structures_mesh": [["C to 1 Al; O to 1 Al", 0.0], ["C to 1 Al; O to 1 Al", 0.21], ["C to 1 Al and 1 Cu; O to 1 Al", 0.21], ["C to 1 Al; O to 1 Cu", 0.22]], "structure_Å": "C1 0.00 0.00 1.67; H2 -0.21 -0.92 2.23; H3 -0.19 0.85 2.35; O4 1.47 -0.02 1.41; H5 1.86 0.86 1.62; Al(s) -1.06 0.20 -0.06; Al(s) 2.18 -0.46 -0.42"}, "run_times": ["a search for a fragment's poses with the learned potential PET-MAD (77 atoms): 197 s on 16 vCPUs (AMD EPYC).", "relaxations with a learned potential, and not DFT (77 atoms): 18 s on one shared H100.", "rev-vdW-DF2 relaxation of a slab, 6 runs (72 to 77 atoms): 53 to 235 s each on 16 vCPUs (AMD EPYC, Intel Xeon).", "rev-vdW-DF2 single point on a slab, with a search for lower electronic states, 3 runs (72 to 77 atoms): 18 to 276 s each on 16 vCPUs (AMD EPYC, Intel Xeon).", "r²SCAN+rVV10 single point on a slab, with a search for lower electronic states, 2 runs (72 to 77 atoms): 105 to 152 s each on 16 vCPUs (AMD EPYC, Intel Xeon).", "optB88-vdW single point on a slab, with a search for lower electronic states, 2 runs (72 to 77 atoms): 28 to 42 s each on 16 vCPUs (AMD EPYC).", "RPBE single point on a slab, with a search for lower electronic states, 2 runs (72 to 77 atoms): 21 to 46 s each on 16 vCPUs (AMD EPYC).", "rev-vdW-DF2 force constants of an adsorbate by finite differences in the DFT code (77 atoms): 665 s on 16 vCPUs (AMD EPYC)."]}